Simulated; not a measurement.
{"formula": "NaNO2", "space_group": "Imm2", "property": "effective masses", "method": {"name": "r²SCAN without spin–orbit coupling or phonons, as the bare bands' conductivity masses, averaged over each edge's carriers at 300 K", "program": "The DFT code and BoltzTraP2 26.3.1"}, "notes": ["A carrier's mass is the harmonic mean over directions.", "The distance to the next band is the least at one k-point, among the states within 0.1 eV of the edge.", "Coordinates of k are in the reciprocal axes of the conventional cell.", "The remaining notes are on the crystal's structure and ground state.", "The gap in r²SCAN is typically 20 to 30% too narrow, by our tests."], "caution": "Some of these results are doubtful; see the notes after them.", "values": {"electron_mass_mₑ": 3.2, "electron_masses_by_direction_mₑ": {"along a": 2.0, "along b": 3.7, "along c": 6.1}, "electron_density_of_states_mass_mₑ": 5.1, "effective_density_of_conduction_states_at_300_K_per_cm3": 2.9e+20, "conduction_bottom_at": "near k = (0.44, 0, 0)", "distance_to_the_next_conduction_band_eV": "over 5", "hole_mass_mₑ": 11, "hole_masses_by_direction_mₑ": {"along b": 5.6, "along a": 15, "along c": 48}, "hole_density_of_states_mass_mₑ": 29, "effective_density_of_valence_states_at_300_K_per_cm3": 3.9e+21, "valence_top_at": "zone-boundary point k = (0.5, 0.5, 0.5)", "distance_to_the_next_valence_band_eV": 0.83}, "structure": {"cell": {"a": 3.489, "b": 5.388, "c": 5.515}, "sites": [["Na", "2a", 0, 0, 0], ["N", "2a", 0, 0, 0.464], ["O", "4d", 0, 0.196, 0.5876]], "relaxed_in": "r²SCAN", "starting_structure": "a measured one from the Crystallography Open Database"}, "ground_state": {"method": "r²SCAN", "program": "dft", "energy_above_hull_meV_per_atom": 29, "magnetic_order": "none"}, "notes_on_the_results": {"notes": ["Electrons, whose edge lies at a point near k = (0.44, 0, 0): 2.01 mₑ along a, 3.74 along b and 6.13 along c, with a harmonic mean of 3.23. Their density-of-states mass, with all bands and valleys, is 5.06 mₑ. At the edge's own wavevector, the next band lies 6.13 eV higher. Among the states within 0.1 eV of the edge, that vertical distance falls to about 5.18 eV.", "HSE06 puts the valence top at zone-boundary point k = (0.5, 0.5, 0), so the holes' masses may differ from these."], "on_the_method": {"known_error": "We have no test on bands as narrow as its electrons' and holes', whose masses depend strongly on the functional, and whose real carriers often hop as small polarons."}}, "run_times": {"this_property": ["r²SCAN single point with band energies, 5 runs (4 atoms, 180 k-points): from 5 s (bands at 1 k-point) to 9 s (bands at 320 k-points) on 4 vCPUs (AMD EPYC), summing to 39 s.", "BoltzTraP2, band interpolation and Boltzmann transport (4 atoms, 2 bands, 451 irreducible k-points): 10 s on 4 vCPUs (AMD EPYC).", "Together these used 3.3 vCPU-minutes."]}}